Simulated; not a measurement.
{"formula": "TlZnInSe3", "space_group": "P2_1/m", "property": "electric field gradients and quadrupole couplings", "method": {"name": "r²SCAN+rVV10", "program": "dft", "known_error": "In our tests on 74 crystals, 83 quadrupole couplings of various elements lay typically 10% from the measured ones, and within 25% four times in five, though small ones can be far off."}, "notes": ["The gradients are for atoms at rest. Vzz is the tensor's principal value of largest size. A coupling is the size of eQVzz/h, for the isotope's tabulated quadrupole moment Q (Stone, IAEA, INDC(NDS)-0833, 2021). A site's number counts its element's sites in the structure's order.", "Spin–orbit coupling is left out, which can move the gradients at and beside Tl and In. In our tests it moved some heavy elements' by next to nothing, and Bi's in Bi₂Se₃ by over half.", "We haven't compared a gradient at Tl with measurement, so the known error doesn't cover it.", "The remaining notes are on the crystal's structure and ground state.", "Without spin–orbit coupling, a narrow gap in r²SCAN+rVV10 of a compound of Sb, Te, Hg or Tl can be too wide as well as too narrow."], "caution": "Some of these results are doubtful; see the notes after them.", "values": {"sites": {"Tl": {"Vzz_1e21_V_per_m2": 4.48, "asymmetry": 0.53}, "Zn": {"Vzz_1e21_V_per_m2": 0.96, "asymmetry": 0.95, "isotope": "67Zn", "quadrupole_coupling_size_MHz": 2.84, "highest_NQR_line_MHz": 0.756}, "In": {"Vzz_1e21_V_per_m2": 5.93, "asymmetry": 0.23, "Vzz_axis": "towards a neighbouring Se", "isotope": "115In", "quadrupole_coupling_size_MHz": 111, "highest_NQR_line_MHz": 18.4}, "Se1": {"Vzz_1e21_V_per_m2": 4.7, "asymmetry": 0.71}, "Se2": {"Vzz_1e21_V_per_m2": -3.56, "asymmetry": 0.56}, "Se3": {"Vzz_1e21_V_per_m2": -5.69, "asymmetry": 0.24}}}, "structure": {"cell": {"a": 8.779, "b": 3.96, "c": 9.494, "beta": 105.71}, "sites": [["Tl", "2e", 0.2056, 0.25, 0.2392], ["Zn", "2e", 0.0812, 0.25, 0.6045], ["In", "2e", 0.6653, 0.25, 0.122], ["Se", "2e", 0.1174, 0.25, 0.8691], ["Se", "2e", 0.5318, 0.25, 0.8297], ["Se", "2e", 0.7902, 0.25, 0.4684]], "relaxed_in": "r²SCAN+rVV10", "starting_structure": "a calculated one from the Alexandria database"}, "ground_state": {"method": "r²SCAN+rVV10", "program": "dft", "energy_above_hull_meV_per_atom": 62, "magnetic_order": "none"}, "notes_on_the_results": {"notes": ["By Löwdin's projections, In's p orbital along the axis of Vzz holds 0.52 electrons, and the two across it 0.55 each on average. These counts move charge from anions to cations, so they compare only between sites with like neighbours, and to about 0.03 electron. In our tests an imbalance of under 0.2 electron followed the gradient poorly.", "Where the asymmetry is near 1, Vzz's sign and axis say little."]}, "run_times": {"this_property": ["r²SCAN+rVV10 single point with electric field gradients (12 atoms, 120 k-points): 19 s on 16 vCPUs (Intel Xeon).", "r²SCAN+rVV10 single point (12 atoms, 120 k-points): 23 s on 16 vCPUs (Intel Xeon).", "Together these used 11 vCPU-minutes."]}}